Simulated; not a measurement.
{"formula": "Sr2Br3Cl", "space_group": "C2/m", "property": "effective masses", "method": {"name": "r²SCAN+rVV10 without spin–orbit coupling or phonons, as the bare bands' conductivity masses, averaged over each edge's carriers at 300 K", "program": "The DFT code and BoltzTraP2 26.3.1", "known_error": "We have no test on bands as narrow as its holes', whose masses depend strongly on the functional, and whose real carriers often hop as small polarons, while in our tests the electrons' masses of 12 semiconductors were 8% off HSE06's."}, "notes": ["A carrier's mass is the harmonic mean over directions.", "The distance to the next band is the least at one k-point, among the states within 0.1 eV of the edge.", "Coordinates of k are in the reciprocal axes of the conventional cell.", "The remaining notes are on the crystal's structure and ground state.", "The gap of a halide in r²SCAN+rVV10 is typically 25 to 35% too narrow, by our tests."], "structure": {"cell": {"a": 17.098, "b": 4.693, "c": 10.982, "beta": 113.11}, "sites": [["Sr", "4i", 0.1133, 0, 0.4156], ["Sr", "4i", 0.3601, 0, 0.164], ["Br", "4i", 0.1643, 0, 0.0262], ["Br", "4i", 0.2887, 0, 0.3965], ["Br", "4i", 0.4461, 0, 0.7768], ["Cl", "4i", 0.0723, 0, 0.6581]], "relaxed_in": "r²SCAN+rVV10", "starting_structure": "a calculated one from the Alexandria database"}, "values": {"electron_mass_mₑ": 0.42, "electron_masses_by_direction_mₑ": {"at 4° from the normal to the bc plane": 0.44, "across that direction": 0.41}, "electron_density_of_states_mass_mₑ": 0.41, "effective_density_of_conduction_states_at_300_K_per_cm3": 6.5e+18, "conduction_bottom_at": "Γ", "distance_to_the_next_conduction_band_eV": 0.49, "hole_mass_mₑ": 6.2, "hole_masses_by_direction_mₑ": {"along b": 3.8, "along a": 5.4, "normal to the ab plane": 27}, "hole_density_of_states_mass_mₑ": 5.7, "effective_density_of_valence_states_at_300_K_per_cm3": 3.4e+20, "valence_top_at": "zone-boundary point k = (0, 0, 0.5)", "distance_to_the_next_valence_band_eV": 0.06}, "ground_state": {"method": "r²SCAN+rVV10", "program": "dft", "energy_above_hull_meV_per_atom": 46, "magnetic_order": "none"}, "notes_on_the_results": {"notes": ["The valence band comes within 0.02 eV of its top at Γ too."]}, "run_times": {"this_property": ["r²SCAN+rVV10 single point with band energies, 6 runs (12 atoms, 30 k-points): from 8 s (bands at 39 k-points) to 33 s (bands at 320 k-points) on 16 vCPUs, summing to 1.7 min.", "r²SCAN+rVV10 single point with band energies (12 atoms, 30 k-points, bands at 1 k-point): 14 s on 4 vCPUs (Intel Xeon).", "BoltzTraP2, band interpolation and Boltzmann transport (12 atoms, 7 bands, 413 irreducible k-points): 14 s on 4 vCPUs (AMD EPYC).", "Together these used 30 vCPU-minutes."]}}